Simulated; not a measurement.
{"formula": "ZnCr2O4", "space_group": "Fd-3m", "property": "the gap in a hybrid made for molecules, with unscreened exchange at long range", "method": {"name": "a long-range corrected hybrid, starting from the crystal as relaxed in r²SCAN+U (U = 1 eV on Cr)", "program": "dft", "settings": {"hybrid": "CAM-B3LYP"}, "run_in": "CAM-B3LYP", "as_run": ["The DFT code calculated the crystal as relaxed in r²SCAN+U, with no atom moved and in its magnetic order, in CAM-B3LYP, which has 19% exact exchange at short range and 65% at long range, with parameters fitted to molecules."], "in_general": "CAM-B3LYP (Yanai et al., 2004) and LC-ωPBE (Vydrov and Scuseria, 2006) lack a crystal's screening. Spin–orbit coupling and zero-point motion are left out. Allowing for those, in our tests CAM-B3LYP's gaps were 1 to 3 eV too wide in semiconductors and main-group oxides, and LC-ωPBE's 4 to 5, reaching 5 and 7 with partly filled d shells. CAM-B3LYP was within about 1 eV in alkali halides and alkaline-earth fluorides. The DFT code gives the levels and the moments. Our own scripts find the band edges, taking levels between the k-mesh's points from a like hybrid of shorter range."}, "notes": ["The DFT code calculated the crystal as relaxed in r²SCAN+U, with no atom moved and in its magnetic order, in CAM-B3LYP, which has 19% exact exchange at short range and 65% at long range, with parameters fitted to molecules."], "structure": {"origin_choice": 2, "cell": {"a": 8.33}, "sites": [["Zn", "8a", 0.125, 0.125, 0.125], ["Cr", "16d", 0.5, 0.5, 0.5], ["O", "32e", 0.2611, 0.2611, 0.2611]], "relaxed_in": "r²SCAN+U (U = 1 eV on Cr)", "starting_structure": "a measured one from the Crystallography Open Database"}, "values": {"band_gap_by_CAM-B3LYP_in_eV": 8.05}, "notes_on_the_results": {"notes": ["Band gap (CAM-B3LYP): 8.05 eV, direct. That is in the zone of the magnetic cell, which is twice as large as the crystal's primitive cell and folds its bands. r²SCAN+U's own gap is 3.09 eV, and direct.", "Moments in CAM-B3LYP: Cr 2.46 (2.43 before) μB, with a net moment of 0.00 μB per formula unit."]}, "run_times": {"this_calculation": ["CAM-B3LYP single point (28 atoms, 32 k-points, spin-polarised): 2.9 min on 16 vCPUs (Intel Xeon)."]}}